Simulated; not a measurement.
{"title": "F• taking H from (*Si)(*SiH)₂SiH, on Si(110), with one H on each top Si atom", "sort": "abstraction by a radical", "process": "chemical etching, by neutral molecules or atoms in a vacuum, with no ions, light or solvent", "equation": "(*Si)(*SiH)₂SiH + F(g) → (*Si)(*SiH)₂Si• + HF(g)", "notation": "A star marks an atom that is bound to the rest of the solid, a dot a dangling bond, and (g) one molecule or atom in the gas.", "surface": "Si(110), with one H on each top Si atom.", "molecules": ["F, fluorine atom"], "series": [{"series": "A radical takes an atom from the surface (the surface: Si(110), with one H on each top Si atom; the site: 1; the bond: to H; the atom's end groups: H; the atom's bonds to the solid: 3)", "what_changes": "the etchant", "here": "F"}, {"series": "A radical takes an atom from the surface (the etchant: F; the atom's end groups: H; the atom's bonds to the solid: 3; the kind of bond: an end group's)", "what_changes": "the surface and its site", "here": "Si(110), with one H on each top Si atom; site 1; (*Si)(*SiH)₂SiH; bond to H"}], "method": {"slab": "The slab was cut from the bulk crystal, with 5 atomic layers and an H-capped back. The lowest layer and its H are held. For this record DFT relaxed all but the 24 held atoms of the slab's 84 (Si₆₀H₂₄), in a periodic cell of 11.53 by 10.87 Å at 90° (1.25 nm²) that is 25 Å high. The cell's sides and the held atoms' places were set beforehand, with our DFT code, another plane-wave PAW code.", "dft": "Plane-wave PAW DFT in VASP 6.6.1, with a cutoff of 500 eV, a 2×2 mesh of k-points shifted from Γ by 0.5 and 0.5 of a step, Gaussian smearing of 0.01 eV and a dipole correction. Each gas is one molecule in a box, at the same cutoff. The PAW datasets are VASP's F_GW_new, H_GW and Si, whose projectors are applied in real space on slabs. Structures were converged on r²SCAN+rVV10's own forces, to 0.03 eV/Å unless a doubt says otherwise, by our optimiser, in which a learned potential only chooses the next point. Each energy is then a single point from a fresh start, with its total moment held at a whole number. Where a closed shell on a slab had orbitals that polarise easily, or a narrow gap, a start with opposed moments was tried too, and a triplet if that won, if the gap was narrow or, in r²SCAN+rVV10, if one atom had filled and empty levels close together. A molecule with a small gap was tried at other total moments. Other methods began from r²SCAN+rVV10's moments, and on a slab kept an open shell's total. The lowest state is given, and that search can miss a lower one. The values in HSE06-D3(BJ), rev-vdW-DF2 and RPBE are such single points on r²SCAN+rVV10's structures, and not those methods' own minima or saddles. RPBE has no dispersion term, so can put a state that dispersion binds, as it does a large adsorbed molecule, far too high. Short launches in RPBE start each run, seed its spins, and print the charges of r²SCAN+rVV10's orbitals, which they then hold still. Their energies and forces, of which VASP can warn, aren't used. HSE06's exact exchange is on VASP's coarser grid (PRECFOCK = Fast), which by an estimate puts about 1% of such cases off by 0.02 to 0.05 eV, or over 10% of a small value.", "search": "Paths were searched with the potential PET-MAD (PET-MAD-S 1.6, learned from r²SCAN without spin), with D3(BJ) added. From 1 choice of reacting atoms it relaxed 80 poses with the bonds half made, tried to climb from 1 of them to saddles, and drove the bonds from 10 other starts, and found 10 paths, repeats included. One of the lowest paths was then tried in DFT. A lower path, or another reaction altogether, may exist. Any barrier between the gas and the path's start wasn't searched for in DFT. Beside those counts, a second search from 21 new starts, with another learned potential, offered DFT one further path. The lowest product was also sought by a second search, from new starts.", "clusters": "A value “on a cluster” is the slab's in HSE06-D3(BJ), plus the named method's less HSE06-D3(BJ)'s on H18FSi8, which is cut from each structure around the reacting atoms, with H on its 12 cut bonds. A gas is its own cluster. Those runs are PySCF's, all-electron and scalar-relativistic (X2C), with density fitting and no counterpoise correction. The functionals are in x2c-TZVPPall with added diffuse functions, and the VV10 and rVV10 terms are evaluated on densities that were converged without them. Whatever the cluster leaves out, such as most of a molecule's binding by dispersion, stays the hybrid's. As a test of the cut, the change from r²SCAN+rVV10 to HSE06-D3(BJ) in the reaction energy differs by 0.05 eV between cluster and slab, or 2% of that value. In six steps of deposition, ωB97M-V's values on a cluster lay a mean 0.07 eV (6%) from its values on the whole slab in our DFT code, mostly binding more, and 0.19 eV (25%) for one adsorption.", "zero_point_terms": "They are harmonic, from the vibrations of 8 atoms at and around the reacting bonds, with all the others held. DFT's are from central differences of 0.03 Å, which soften the turning of an X–H, so that a free H₂'s or HF's reads up to about 200i cm⁻¹. "}, "known_errors": ["For five abstractions of H from silanes and germane by H or Br atoms in the gas, whose measured activation energies are 0.03 to 0.22 eV, r²SCAN+rVV10 and HSE06-D3(BJ) gave no barrier, and CCSD(T) on r²SCAN+rVV10's paths was 67% too low, so all missed our mark. These checks, and any counts of repeated searches, are from calculations in our DFT code, another code. The quickest 26 of 28 steps that were searched afresh in both codes had the same sort of outcome, though in one a search found only a part of the path. Their r²SCAN+rVV10 barriers and other energies differed by a mean 0.018 eV (under 2%), and by at most 0.05 eV but for two reaction energies (0.13 and 0.28 eV), whose searches probably found different products. The other 2 weren't compared.", "In a random 44 steps with a whole barrier, a harder search from another seed moved that by a mean 0.04 eV (3%), and lowered no highest saddle by over 0.05 eV, but in two it found only a barrier 0.3 or 0.5 eV (5 or 48%) higher. Of eight with a partial or stray path, it lowered one by 1.05 eV (75% of those barriers' mean). Of 11 with no barrier, it gave a saddle in one. ", "Energies are electronic ones, extrapolated to no smearing, with no zero-point, thermal or entropy terms and no spin–orbit coupling. They hold for this slab and coverage, and the slab's size wasn't varied for this case."], "doubts": ["Semilocal DFT spreads an unpaired electron too widely, which usually lowers a radical's barriers, and can remove them.", "Some of these results are doubtful; see the notes after them."], "reacting_bonds": {"mechanism_searched": "The radical takes H from Si, and leaves with it.", "site_and_mechanism": "directly", "bonds_to_form": ["F85–H73"], "bonds_to_break": ["Si49–H73"]}, "outcome": "No barrier was found along this path. DFT followed it downhill to the reacted state. It starts 0.54 eV below the reactants apart, with the gas's nearest atom 2.6 Å from one of the surface's. The step's largest rise is from the path's end to the products apart.", "values": [{"quantity": "barrier from the path's start to its end", "definition": "No saddle was found, in r²SCAN+rVV10. The other methods didn't test that.", "eV": {"r²SCAN+rVV10": 0.0}}, {"quantity": "largest rise", "definition": "Each method's own largest rise from one state to a later one, between the reactants and the products, among the states that it calculated. In r²SCAN+rVV10 it's from the path's end to the products apart.", "eV": {"r²SCAN+rVV10": 0.2, "HSE06-D3(BJ)": 0.18, "rev-vdW-DF2": 0.21, "RPBE": 0.06, "ωB97M-V on a cluster": 0.12}, "agreement": "The slab's 3 methods with dispersion span 0.03 eV, or 15% of r²SCAN+rVV10's value.", "zero_point_term_to_add_eV": {"r²SCAN+rVV10": -0.02}}, {"quantity": "reaction energy", "definition": "The energy of the products apart less that of the reactants apart. It's negative where the step releases energy. The surface after was relaxed from this path's end, and may not be in its lowest form.", "eV": {"r²SCAN+rVV10": -2.5, "HSE06-D3(BJ)": -2.5, "rev-vdW-DF2": -2.74, "RPBE": -2.62, "ωB97M-V on a cluster": -2.41}, "agreement": "The slab's 3 methods with dispersion agree on the sign, and span 0.24 eV, or 10% of r²SCAN+rVV10's value. RPBE, without dispersion, has the same sign as r²SCAN+rVV10.", "zero_point_term_to_add_eV": {"r²SCAN+rVV10": 0.04}}, {"quantity": "reaction energy before anything leaves", "definition": "The energy of the path's end less that of the reactants apart.", "eV": {"r²SCAN+rVV10": -2.7, "HSE06-D3(BJ)": -2.68, "rev-vdW-DF2": -2.94, "RPBE": -2.68, "ωB97M-V on a cluster": -2.53}, "agreement": "The slab's 3 methods with dispersion agree on the sign, and span 0.26 eV, or 10% of r²SCAN+rVV10's value. RPBE, without dispersion, has the same sign as r²SCAN+rVV10.", "zero_point_term_to_add_eV": {"r²SCAN+rVV10": 0.06}}, {"quantity": "desorption energy of what leaves", "definition": "The energy of the products apart less that of the path's end. It includes the surface's relaxation afterwards, and no barrier to it was searched for.", "eV": {"r²SCAN+rVV10": 0.2, "HSE06-D3(BJ)": 0.18, "rev-vdW-DF2": 0.21, "RPBE": 0.06, "ωB97M-V on a cluster": 0.12}, "agreement": "The slab's 3 methods with dispersion agree on the sign, and span 0.03 eV, or 15% of r²SCAN+rVV10's value. RPBE, without dispersion, has the same sign as r²SCAN+rVV10.", "zero_point_term_to_add_eV": {"r²SCAN+rVV10": -0.02}}], "notes": ["A separate search over sites and conformers found no product of this equation alone that lies more than 0.05 eV below this path's."], "states": {"about": "All of these are r²SCAN+rVV10's, unless a key names another method. An atom's number is its place in the cell, and a bonded neighbour is any atom within about 1.3 times the sum of the covalent radii, which at a saddle can be a mere contact. Energies count from the surface before the step, with any arriving gas far away. Stiff vibrations are the harmonic ones above 1300 cm⁻¹, of the atoms around the reacting bonds alone. An atom's moment is that within its Voronoi cell. A slab's gap and edges are those of the whole thin slab at its k-points, surface states and underside included, so they aren't the material's own. Those points omit Γ, so they can overstate even the slab's gap, and serve only to compare states. Where a molecule has no bound empty level, its LUMO is a state of its box. The dipole is the whole cell's, and is positive where its positive end is on top. Bader's charges are left out where their basins were doubtful, and on a slab with covalent bonds between like atoms, where their signs can mislead. Hirshfeld's are on another scale, and are usually several times smaller. ", "in_order": [{"state": "the surface before the step", "is": "a minimum", "lengths_Å": {"Si49–H73": 1.49}, "stiff_vibrations_per_cm": [2145, 2145, 2150], "bonded_neighbours_Å": {"Si49": "H73 1.49, Si56 2.34, Si58 2.34, Si46 2.35", "H73": "Si49 1.49"}, "hirshfeld_charges_e": {"Si49": 0.07, "H73": -0.07}, "gap_eV": {"r²SCAN+rVV10": 2.07, "HSE06-D3(BJ)": 2.51}, "band_edges_from_the_vacuum_eV": {"r²SCAN+rVV10": {"highest_filled": -5.31, "lowest_empty": -3.23}, "HSE06-D3(BJ)": {"highest_filled": -5.54, "lowest_empty": -3.03}}, "dipole_e_Å": 0.0}, {"state": "the arriving gas", "is": "an atom of F", "bonded_neighbours_Å": {"F85": "none"}, "hirshfeld_charges_e": {"F85": 0.0}, "moments_muB": {"molecule": 1.0, "F85": 1.0}}, {"state": "the path's start", "is": "no minimum, but the point from which DFT's free relaxation began, as the potential's search placed it", "energy_eV": -0.54, "lengths_Å": {"F85–H73": 2.64, "Si49–H73": 1.49}}, {"state": "the path's end", "is": "a minimum", "energy_eV": -2.7, "lengths_Å": {"F85–H73": 0.94, "Si49–H73": 2.47}, "stiff_vibrations_per_cm": [2156, 2158, 3627], "bonded_neighbours_Å": {"Si49": "Si58 2.33, Si56 2.33, Si46 2.33", "H73": "F85 0.94", "F85": "H73 0.94"}, "hirshfeld_charges_e": {"Si49": 0.03, "H73": 0.12, "F85": -0.21}, "moments_muB": {"cell": 1.0, "Si49": 0.48, "H73": 0.17}, "gap_eV": {"r²SCAN+rVV10": 1.07, "HSE06-D3(BJ)": 1.43}, "dipole_e_Å": -0.3}, {"state": "the surface after the step", "is": "a minimum", "stiff_vibrations_per_cm": [2150, 2152], "bonded_neighbours_Å": {"Si49": "Si56 2.33, Si58 2.33, Si46 2.33"}, "hirshfeld_charges_e": {"Si49": 0.02}, "moments_muB": {"cell": 1.0, "Si49": 0.66}, "gap_eV": {"r²SCAN+rVV10": 1.21, "HSE06-D3(BJ)": 1.57}, "band_edges_from_the_vacuum_eV": {"r²SCAN+rVV10": {"highest_filled": -5.07, "lowest_empty": -3.86}, "HSE06-D3(BJ)": {"highest_filled": -5.28, "lowest_empty": -3.71}}, "dipole_e_Å": -0.01}, {"state": "the leaving gas", "is": "a molecule of HF", "lengths_Å": {"F85–H73": 0.92}, "stiff_vibrations_per_cm": [4048], "bonded_neighbours_Å": {"H73": "F85 0.92", "F85": "H73 0.92"}, "hirshfeld_charges_e": {"H73": 0.22, "F85": -0.22}, "homo_lumo_gap_eV": {"r²SCAN+rVV10": 9.72, "HSE06-D3(BJ)": 10.73}}]}, "structures": {"about": "Positions in Å of the reacting groups and the atoms that hold them, with the vacuum along +z. The minima and saddles are r²SCAN+rVV10's. The slab is periodic in its plane, so two bonded atoms may be printed a cell apart.", "the path's start": "Si46 5.77 2.73 12.99; Si49 5.76 4.07 14.92; Si56 3.85 5.42 14.89; Si58 7.68 5.42 14.89; H73 5.76 3.20 16.13; F85 5.46 3.12 18.75", "the path's end": "Si46 5.76 2.70 12.95; Si49 5.77 4.15 14.78; Si56 3.83 5.43 14.87; Si58 7.70 5.43 14.87; H73 5.72 2.74 16.81; F85 5.71 2.20 17.57"}, "notes_on_the_results": {"doubts": ["Off the path, the search met a minimum at -3.09 eV in r²SCAN+rVV10, in which bonds have already changed (Si57–F85 formed). So there may be an easier way, and no value counts from it."]}, "run_times": ["search for the step's paths with the learned potential PET-MAD and D3(BJ) (85 atoms): 268 s on 16 vCPUs (AMD EPYC).", "starts for a second search with the learned potential PET-MAD and D3(BJ) (85 atoms): 250 s on 8 vCPUs (AMD EPYC).", "searches for saddles and their ends with a learned potential, and not DFT (85 atoms): 16 s on one shared H100.", "single points on a second search's paths with the learned potential PET-MAD and D3(BJ) (85 atoms): 45 s on 4 vCPUs (AMD EPYC).", "search for the lowest product with the learned potential PET-MAD and D3(BJ) (85 atoms): 75 s on 16 vCPUs (AMD EPYC).", "first guesses at the step's saddles with the learned potential PET-MAD and D3(BJ) (85 atoms): 179 s on 16 vCPUs (AMD EPYC).", "relaxations with a learned potential, and not DFT (83 atoms): 5 s on one shared H100.", "checks of the proposed structures with the learned potential PET-MAD and D3(BJ) (85 atoms): 28 s on 8 vCPUs (AMD EPYC).", "single points of a molecule or a capped cluster in HSE06-D3(BJ), ωB97M-V, r²SCAN+rVV10, in a triple-zeta basis, in PySCF, 6 runs (1 to 27 atoms): 9 to 873 s each on 8 vCPUs (AMD EPYC, Intel Xeon)."]}